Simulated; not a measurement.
{"formula": "K3CdB5O10", "space_group": "P2_1/c", "property": "the gap, split-off energies, and Rashba and valley splittings of an insulator", "method": {"name": "a study of the band edges with spin–orbit coupling, starting from the crystal as relaxed in r²SCAN", "program": "dft", "settings": {"functional": "r2SCAN"}, "run_in": "r²SCAN with spin–orbit coupling", "as_run": ["The DFT code calculated the crystal again in r²SCAN with spin–orbit coupling, self-consistently and with no atom moved."], "in_general": "The DFT code finds the band edges self-consistently with spin–orbit coupling, on the ground state's structure. A Rashba or other linear coefficient is half the slope at which the spins' branches part, from where time reversal joins them. In r²SCAN, split-off energies lie typically 5% under the measurements in Carrier and Wei (arXiv:cond-mat/0403409). One giant Rashba splitting matches Sakano's photoemission (arXiv:1205.3005). The gaps are too narrow. The DFT code gives the levels and spins. Our own scripts take their differences and slopes, and take the crystal field out of a split-off energy by Hopfield's model."}, "notes": ["The DFT code calculated the crystal again in r²SCAN with spin–orbit coupling, self-consistently and with no atom moved.", "The crystal has an inversion, which with time reversal keeps every level twofold, so no band's spins are split."], "structure": {"cell": {"a": 7.563, "b": 18.825, "c": 8.364, "beta": 120.75}, "sites": [["K", "4e", 0.1064, 0.0778, 0.132], ["K", "4e", 0.1334, 0.0636, 0.6959], ["K", "4e", 0.3076, 0.7471, 0.0735], ["Cd", "4e", 0.4113, 0.5891, 0.3638], ["B", "4e", 0.0251, 0.1858, 0.3461], ["B", "4e", 0.2748, 0.2178, -0.0123], ["B", "4e", 0.3558, 0.5718, 0.9839], ["B", "4e", 0.3765, 0.565, 0.7007], ["B", "4e", 0.4003, 0.1544, 0.5513], ["O", "4e", 0.07, 0.2415, 0.8836], ["O", "4e", 0.1619, 0.6667, 0.2866], ["O", "4e", 0.1802, 0.1372, 0.4466], ["O", "4e", 0.2748, 0.5462, 0.0815], ["O", "4e", 0.2811, 0.5457, 0.8017], ["O", "4e", 0.3275, 0.5279, 0.5452], ["O", "4e", 0.3057, 0.1477, 0.0033], ["O", "4e", 0.4298, 0.2319, 0.5656], ["O", "4e", 0.5024, 0.6246, 0.0487], ["O", "4e", 0.5067, 0.6226, 0.7608]], "relaxed_in": "r²SCAN", "starting_structure": "a measured one from the Crystallography Open Database"}, "values": {"band_gap_with_spin–orbit_coupling_in_r²SCAN_in_eV": 4.5, "split-off_energy_of_the_valence_edge_in_r²SCAN_in_eV": null, "spin_splitting_at_the_valence_edge_in_r²SCAN_in_meV": 0, "linear_coefficient_of_the_valence_edge's_spin_splitting_in_r²SCAN_in_eV_Å": 0, "share_of_Rashba's_pattern_in_the_valence_edge's_spins_in_r²SCAN_in_%": 0, "share_of_the_valence_edge's_spins_on_one_axis_in_r²SCAN_in_%": null, "overall_share_of_the_valence_edge's_spins_on_one_axis_in_r²SCAN_in_%": null, "split-off_energy_of_the_conduction_edge_in_r²SCAN_in_eV": null, "spin_splitting_at_the_conduction_edge_in_r²SCAN_in_meV": 0, "linear_coefficient_of_the_conduction_edge's_spin_splitting_in_r²SCAN_in_eV_Å": 0, "share_of_Rashba's_pattern_in_the_conduction_edge's_spins_in_r²SCAN_in_%": 0, "share_of_the_conduction_edge's_spins_on_one_axis_in_r²SCAN_in_%": null, "overall_share_of_the_conduction_edge's_spins_on_one_axis_in_r²SCAN_in_%": null, "valley_splitting_of_the_valence_edge_in_r²SCAN_in_meV": 0}, "notes_on_the_results": {"notes": ["Band gap with the coupling: 4.50 eV, indirect, from a point near k = (0.33, 0.04, −0.38) to Γ, against 4.50 eV without it. At the conduction edge's k-point the direct gap is only 59 meV wider. Here k is in the reciprocal axes of the conventional cell.", "Without the coupling, neither edge is a threefold level that lies clear of the other bands, so no split-off energy is given."]}, "run_times": {"this_calculation": ["r²SCAN+SOC single point with band energies (76 atoms, 10 k-points, with a search for the band edges over many further k-points): 72 s on 16 vCPUs (AMD EPYC)."]}}